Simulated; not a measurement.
{"formula": "La3Ir4Sn4", "space_group": "I-43m", "property": "electric field gradients and quadrupole couplings", "method": {"name": "r²SCAN", "program": "dft", "known_error": "These runs use the DFT code's usual PAW data, as the ground state did."}, "notes": ["The gradients are for atoms at rest. Vzz is the tensor's principal value of largest size. A coupling is the size of eQVzz/h, for the isotope's tabulated quadrupole moment Q (Stone, IAEA, INDC(NDS)-0833, 2021).", "Spin–orbit coupling is left out, which can move the gradients at and beside Ir and Sn. In our tests it moved some heavy elements' by next to nothing, and Bi's in Bi₂Se₃ by over half.", "The gradients are those of the magnetic state, whose order, uneven filling of the orbitals or slight distortion can give a site a gradient or an asymmetry that the structure's symmetry forbids. Where it makes a site's atoms differ, the largest is given. An NQR line leaves out the hyperfine field of that order, which would split it."], "caution": "Some of these results are doubtful; see the notes after them.", "values": {"sites": {"La": {"Vzz_1e21_V_per_m2": -26.9, "asymmetry": 0.0, "isotope": "139La", "quadrupole_coupling_size_MHz": 134, "highest_NQR_line_MHz": 28.7}, "Ir": {"Vzz_1e21_V_per_m2": -3.88, "asymmetry": 0.0, "Vzz_axis": "along ⟨111⟩ (towards a neighbouring Sn)", "isotope": "191Ir", "quadrupole_coupling_size_MHz": 76.6, "highest_NQR_line_MHz": 38.3}, "Sn": {"Vzz_1e21_V_per_m2": -23.4, "asymmetry": 0.0}}}, "structure": {"cell": {"a": 8.071}, "sites": [["La", "6b", 0, 0.5, 0.5], ["Ir", "8c", 0.1235, 0.1235, 0.1235], ["Sn", "8c", 0.305, 0.305, 0.305]], "relaxed_in": "r²SCAN", "starting_structure": "a guess, made by putting other elements into a structure that a learned potential had relaxed, and scaling its cell"}, "ground_state": {"method": "r²SCAN", "program": "dft", "energy_above_hull_meV_per_atom": 137, "magnetic_order": "ferromagnetic", "kind_of_order_is_decided_in_this_method": false}, "notes_on_the_results": {"notes": ["Among the atoms of Ir, Vzz lies along 4 different directions.", "By Löwdin's projections in the DFT code, Ir's d orbitals hold 8.10 electrons, and dxy + dx²−y² − (dxz + dyz)/2 − dz² is +0.08, with z along the axis of Vzz. These counts move charge from anions to cations, so they compare only between sites with like neighbours, and to about 0.03 electron. A positive imbalance makes Vzz more positive, but uneven p orbitals, which aren't counted, often outweigh it.", "The gradient at Ir is less sure than the known error says.", "At La and Sn, a coarser mesh of k-points may change the gradient by up to a quarter, or by 0.04 × 10²¹ V/m² where it is small.", "The remaining notes are on the crystal's structure and ground state.", "DFT often gives a metal weak moments that the real one lacks, so this one's may not be real.", "Spin–orbit coupling takes the ground state's density of states at the Fermi level from 0.16 to 0.22 per eV per atom."]}, "run_times": {"this_property": ["r²SCAN single point with electric field gradients (11 atoms, 9×9×9 k-mesh, spin-polarised): 4.3 min on 4 vCPUs (Intel Xeon).", "r²SCAN single point with electric field gradients on a coarser k-mesh as a check (11 atoms, 7×7×7 k-mesh, spin-polarised): 1.7 min on 4 vCPUs (Intel Xeon).", "r²SCAN single point (11 atoms, 7×7×7 k-mesh, spin-polarised): 72 s on 4 vCPUs (AMD EPYC).", "Together these used 29 vCPU-minutes."]}}